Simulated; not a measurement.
{"case": "H as an interstitial at the interface of GaP on Si(001)", "method": "The results below are calculated by density functional theory, and not measured. Each follows the name of its functional. The learned potential PET-MAD relaxed 139 starting structures. From its lowest, the roomiest holes and displacements of the best, r²SCAN in our DFT code (PAW, 500 eV, Gaussian smearing of 0.1 eV) relaxed 34 to 0.02 eV/Å on a shifted 3×3 k-mesh, and gave the listed sites' values on 7×7. The cell keeps the clean superlattice's size. HSE06, also in our DFT code, ran on the whole cell at r²SCAN's structures. Its value is its difference from r²SCAN on 3×3, added to r²SCAN's. Taking that on 2×2 instead moves the energies and shifts that are given by up to 0.03 eV. Band edges are the bulk crystal's in the same functional, placed in the cell by the potential at its atoms. A site has spin only where a moment is given, but HSE06 also allows it on the others that have no wide gap. Nothing has spin–orbit coupling.", "check_against_measurements": "Eight partition energies, of B, P and As between Si or Ge and SiGe and of Be and Zn at junctions on GaAs and InP, were compared with values worked out from measured concentrations, after scaling to the measured alloy where that differed. r²SCAN had the preferred side right in all eight and missed them by 0.05 eV (root mean square), and HSE06 by 0.07 eV, against 0.12 eV for guessing no preference. Arsenic was tested only against Ge, and the values on Si are means over two ordered alloys, of which that with 25% Ge gave P no preference. No measurement tested the segregation energies to the interface itself, the shifts, the offsets, any interstitial, any other dopant or host, or any other sort of junction.", "numerical_checks": "In 13 cases at such junctions, r²SCAN single points in VASP came within 0.02 eV of our DFT code's for one segregation energy each and any shift, and a finer k-mesh moved those by up to 0.02 eV. A longer search found no lower site for that energy. In eight more, with Li, Na, Cu, Br, Tl, Pb, Sc and Cd, r²SCAN in VASP came within 0.03 eV.", "limits": "This is one ordered interface at 0 K, with one dopant atom in each cell. It has no steps, dislocations, vacancies, clusters or second phases, which can dominate a real sample, and nothing tests whether so much of the dopant would dissolve.", "interface": "Calculated figures here are r²SCAN's, unless another method is named. The cell is a coherent (001) superlattice of 27 Å of Si and 27 Å of GaP, in the diamond and zinc-blende structures, at r²SCAN's lattice constant of Si (a = 5.444 Å). The GaP is compressed by 0.1% in the plane. Each interface has one plane of Si and Ga in a chequered pattern, between a plane of Si and one of P, which keeps it neutral. The atoms and the period were relaxed in r²SCAN from the ideal lattice's sites. No other arrangement was tried, and there are no dislocations.", "definitions": "The segregation energy is that of the cell with H on the lowest site found at the interface, less that with it on the lowest found in one side's interior, both as an interstitial. It is negative where the dopant prefers the interface, which reaches from about 3.4 Å under the boundary to 3.4 Å over it. The boundary is the height at which Si, below, meets GaP. The energies in sites count from that lowest site at the interface. Every cell is neutral and has one dopant, so in an interior too the dopants form a sheet. Its carriers can pass to the other side, 1 to 2 nm away, so that reference isn't a bulk crystal's at a set Fermi level. The shift is the rise that the dopant gives to the bands of GaP against those of Si, from the electrostatic potential at each side's deep atoms, followed along its slope to the boundary. Only one of the cell's two interfaces is doped. An offset is the edge of GaP less that of Si. H was also tried in place of Si, with DFT only where the potential put that near the lowest. Sites that replace different atoms are compared at the chemical potentials that the crystals Si and GaP set. It wasn't tried in place of Ga or P, where it may lie lower.", "warnings": ["There is no value at a lower density, so how far the results are from a lone dopant's is untested."], "dopant_density_in_1e14_per_cm2": 1.69, "segregation_energy_eV": {"from the interior of Si": {"r2SCAN": -0.06, "HSE06": -0.07}, "from the interior of GaP": {"r2SCAN": -0.42, "HSE06": -0.34}}, "band_offset_shift_eV": {"r2SCAN": null, "HSE06": null}, "lowest_site_at_the_interface": {"relaxed_in": "r2SCAN", "place": "the interface", "sort": "as an interstitial", "height_over_the_boundary_A": -0.9, "neighbours": "1 Si at 1.52 Å and 1 Ga at 1.70 Å"}, "partition_energy_eV": {"inside GaP less inside Si": {"r2SCAN": 0.37, "HSE06": 0.27}}, "band_offsets_eV": {"r2SCAN": {"clean": {"valence": -0.71, "conduction": 0.36}}, "HSE06": {"clean": {"valence": -0.76, "conduction": 0.32}}}, "sites": [{"relaxed_in": "r2SCAN", "place": "the interior of Si", "sort": "as an interstitial", "height_over_the_boundary_A": -15.6, "neighbours": "2 Si at 1.61 Å", "counts_as_the_interface": false, "energy_eV": {"r2SCAN": 0.06, "HSE06": 0.07}}, {"relaxed_in": "r2SCAN", "place": "the interior of Si", "sort": "as an interstitial", "height_over_the_boundary_A": -14.3, "neighbours": "2 Si at 1.61 Å", "counts_as_the_interface": false, "energy_eV": {"r2SCAN": 0.06}}, {"relaxed_in": "r2SCAN", "place": "the interface", "sort": "as an interstitial", "height_over_the_boundary_A": -3.4, "neighbours": "2 Si at 1.60 to 1.63 Å", "counts_as_the_interface": true, "energy_eV": {"r2SCAN": 0.04}, "band_offset_shift_eV": {"r2SCAN": null}}, {"relaxed_in": "r2SCAN", "place": "the interface", "sort": "as an interstitial", "height_over_the_boundary_A": -2.0, "neighbours": "2 Si at 1.60 to 1.63 Å", "counts_as_the_interface": true, "energy_eV": {"r2SCAN": 0.17}, "band_offset_shift_eV": {"r2SCAN": null}}, {"relaxed_in": "r2SCAN", "place": "the interface", "sort": "as an interstitial", "height_over_the_boundary_A": -0.9, "neighbours": "1 Si at 1.52 Å and 1 Ga at 1.70 Å", "counts_as_the_interface": true, "energy_eV": {"r2SCAN": 0.0, "HSE06": 0.0}, "band_offset_shift_eV": {"r2SCAN": null, "HSE06": null}}, {"relaxed_in": "r2SCAN", "place": "the interface", "sort": "as an interstitial", "height_over_the_boundary_A": -0.4, "neighbours": "1 Si at 1.53 Å and 1 Ga at 1.67 Å", "counts_as_the_interface": true, "energy_eV": {"r2SCAN": 0.01, "HSE06": 0.02}, "band_offset_shift_eV": {"r2SCAN": null, "HSE06": null}}, {"relaxed_in": "r2SCAN", "place": "the interior of GaP", "sort": "as an interstitial", "height_over_the_boundary_A": 13.3, "neighbours": "1 P at 1.50 Å", "moment_muB": {"r2SCAN": 1.0}, "counts_as_the_interface": false, "energy_eV": {"r2SCAN": 0.42}}, {"relaxed_in": "r2SCAN", "place": "the interior of GaP", "sort": "as an interstitial", "height_over_the_boundary_A": 13.3, "neighbours": "1 P at 1.50 Å", "moment_muB": {"r2SCAN": 1.0}, "counts_as_the_interface": false, "energy_eV": {"r2SCAN": 0.42, "HSE06": 0.34}}], "change_in_an_electrons_potential_energy": {"about": "In r²SCAN, with the dopant on that lowest site: the median over the other atoms in slices of 4 Å, against the deep atoms of Si.", "height_over_the_boundary_A": [-25, -22, -18, -14, -10, -5, -2, 2, 5, 10, 14, 18, 22, 26], "eV": [-0.02, 0.0, 0.01, 0.01, -0.03, -0.15, -0.3, -0.34, -0.25, -0.19, -0.15, -0.12, -0.08, -0.05]}, "why_null": ["For r²SCAN's shift, HSE06's shift and a shift in sites: the doped cell has a partly filled band or bent bands, so that the shift depends on where it's read."], "structures": {"about": "Cartesian positions in Å, both relaxed in r²SCAN. The doped one has the lowest site at the interface, and began from PET-MAD's relaxed structure. Atoms count from 1.", "cell": [[7.6995, 0.0, 0.0], [0.0, 7.6995, 0.0], [0.0, 0.0, 54.4692]], "boundary_z": 26.53, "clean": ["Si 1.954 0.000 0.697", "Si 5.804 3.850 0.697", "Si 5.744 0.000 0.697", "Si 1.895 3.850 0.697", "Si 1.924 1.925 2.053", "Si 5.774 5.775 2.053", "Si 1.924 5.775 2.053", "Si 5.774 1.925 2.053", "Si 3.849 1.946 3.414", "Si -0.001 5.796 3.414", "Si 3.849 5.754 3.414", "Si -0.001 1.904 3.415", "Si -0.001 0.000 4.793", "Si 3.849 3.850 4.792", "Si 3.849 0.000 4.757", "Si -0.001 3.850 4.757", "Si 1.932 0.000 6.136", "Si 5.782 3.850 6.136", "Si 5.766 0.000 6.136", "Si 1.917 3.850 6.136", "Si 1.924 1.925 7.497", "Si 5.774 5.775 7.497", "Si 1.924 5.775 7.497", "Si 5.774 1.925 7.497", "Si 3.849 1.928 8.858", "Si -0.001 5.778 8.858", "Si 3.849 5.772 8.858", "Si -0.001 1.922 8.857", "Si -0.001 0.000 10.221", "Si 3.849 3.850 10.221", "Si 3.849 0.000 10.216", "Si -0.001 3.850 10.216", "Si 1.925 0.000 11.580", "Si 5.775 3.850 11.580", "Si 5.773 0.000 11.580", "Si 1.923 3.850 11.580", "Si 1.924 1.925 12.941", "Si 5.774 5.775 12.941", "Si 1.924 5.775 12.941", "Si 5.774 1.925 12.941", "Si 3.849 1.924 14.302", "Si -0.001 5.774 14.302", "Si 3.849 5.775 14.302", "Si -0.001 1.926 14.302", "Si -0.001 0.000 15.661", "Si 3.849 3.850 15.661", "Si 3.848 0.000 15.665", "Si -0.001 3.850 15.665", "Si 1.921 0.000 17.024", "Si 5.771 3.850 17.024", "Si 5.776 0.000 17.024", "Si 1.927 3.850 17.024", "Si 1.924 1.925 18.385", "Si 5.774 5.775 18.385", "Si 1.924 5.775 18.385", "Si 5.773 1.925 18.385", "Si 3.849 1.917 19.746", "Si -0.001 5.767 19.746", "Si 3.849 5.783 19.746", "Si -0.001 1.933 19.746", "Si -0.001 0.000 21.089", "Si 3.849 3.850 21.089", "Si 3.849 0.000 21.125", "Si -0.001 3.850 21.125", "Si 1.903 0.000 22.467", "Si 5.753 3.850 22.467", "Si 5.795 0.000 22.467", "Si 1.945 3.850 22.467", "Si 1.924 1.925 23.829", "Si 5.774 5.774 23.829", "Si 1.924 5.775 23.829", "Si 5.774 1.925 23.829", "Si 3.849 1.894 25.184", "Si 0.000 5.745 25.184", "Si 3.849 5.803 25.184", "Si -0.001 1.954 25.185", "Ga -0.001 0.000 26.506", "Ga 3.849 3.849 26.506", "Si 3.849 -0.001 26.549", "Si 0.000 3.850 26.549", "P 1.971 0.000 27.891", "P 5.821 3.850 27.890", "P 5.727 0.000 27.891", "P 1.877 3.849 27.891", "Ga 1.924 1.924 29.258", "Ga 5.774 5.775 29.259", "Ga 1.925 5.774 29.259", "Ga 5.774 1.925 29.258", "P 3.849 1.945 30.623", "P 0.000 5.795 30.623", "P 3.850 5.754 30.623", "P -0.001 1.904 30.623", "Ga 0.000 0.000 32.006", "Ga 3.849 3.850 32.006", "Ga 3.849 0.000 31.971", "Ga 0.000 3.850 31.971", "P 1.932 0.000 33.353", "P 5.782 3.850 33.353", "P 5.767 0.000 33.353", "P 1.917 3.850 33.353", "Ga 1.925 1.925 34.718", "Ga 5.774 5.775 34.718", "Ga 1.925 5.775 34.718", "Ga 5.774 1.925 34.718", "P 3.850 1.927 36.082", "P 0.000 5.777 36.082", "P 3.849 5.773 36.082", "P 0.000 1.923 36.082", "Ga 0.000 0.000 37.448", "Ga 3.849 3.850 37.448", "Ga 3.850 0.000 37.445", "Ga 0.000 3.850 37.445", "P 1.925 0.000 38.811", "P 5.775 3.850 38.811", "P 5.774 0.000 38.811", "P 1.924 3.850 38.811", "Ga 1.924 1.925 40.176", "Ga 5.774 5.775 40.176", "Ga 1.924 5.775 40.176", "Ga 5.774 1.925 40.176", "P 3.849 1.925 41.540", "P 0.000 5.774 41.540", "P 3.849 5.775 41.540", "P 0.000 1.926 41.540", "Ga -0.001 0.000 42.903", "Ga 3.849 3.850 42.903", "Ga 3.849 0.000 42.906", "Ga 0.000 3.850 42.906", "P 1.922 0.000 44.269", "P 5.772 3.850 44.269", "P 5.776 0.000 44.269", "P 1.926 3.850 44.269", "Ga 1.924 1.925 45.634", "Ga 5.774 5.775 45.634", "Ga 1.924 5.775 45.634", "Ga 5.774 1.925 45.634", "P 3.849 1.918 46.998", "P -0.001 5.767 46.998", "P 3.849 5.783 46.998", "P -0.001 1.933 46.998", "Ga 0.000 0.000 48.345", "Ga 3.849 3.850 48.345", "Ga 3.849 0.000 48.380", "Ga -0.001 3.850 48.380", "P 1.904 0.000 49.728", "P 5.753 3.850 49.728", "P 5.794 0.000 49.728", "P 1.945 3.850 49.728", "Ga 1.924 1.925 51.093", "Ga 5.774 5.775 51.093", "Ga 1.924 5.775 51.093", "Ga 5.774 1.925 51.092", "P 3.849 1.878 52.460", "P -0.001 5.728 52.461", "P 3.849 5.822 52.461", "P -0.001 1.972 52.460", "Ga -0.001 0.001 53.845", "Ga 3.849 3.850 53.845", "Si 3.849 0.000 53.802", "Si -0.001 3.850 53.802"], "doped": ["Si 1.966 0.008 0.715", "Si 5.816 3.858 0.715", "Si 5.756 0.008 0.715", "Si 1.906 3.858 0.715", "Si 1.936 1.932 2.068", "Si 5.786 5.782 2.068", "Si 1.936 5.782 2.068", "Si 5.786 1.932 2.068", "Si 3.861 1.950 3.427", "Si 0.011 5.800 3.428", "Si 3.861 5.758 3.428", "Si 0.011 1.908 3.428", "Si 0.011 0.004 4.804", "Si 3.861 3.853 4.803", "Si 3.861 0.004 4.768", "Si 0.011 3.853 4.768", "Si 1.944 0.001 6.144", "Si 5.794 3.851 6.144", "Si 5.778 0.001 6.144", "Si 1.928 3.851 6.144", "Si 1.936 1.926 7.503", "Si 5.786 5.775 7.503", "Si 1.936 5.775 7.503", "Si 5.786 1.926 7.503", "Si 3.861 1.926 8.862", "Si 0.011 5.775 8.861", "Si 3.861 5.769 8.862", "Si 0.011 1.920 8.862", "Si 0.011 -0.003 10.222", "Si 3.861 3.847 10.224", "Si 3.861 -0.003 10.218", "Si 0.011 3.847 10.218", "Si 1.936 -0.006 11.578", "Si 5.787 3.845 11.579", "Si 5.786 -0.006 11.578", "Si 1.935 3.845 11.580", "Si 1.935 1.918 12.937", "Si 5.786 5.769 12.939", "Si 1.935 5.769 12.939", "Si 5.787 1.918 12.937", "Si 3.861 1.914 14.293", "Si 0.011 5.766 14.299", "Si 3.861 5.767 14.297", "Si 0.011 1.916 14.297", "Si 0.011 -0.008 15.656", "Si 3.861 3.838 15.648", "Si 3.861 -0.008 15.657", "Si 0.011 3.839 15.658", "Si 1.935 -0.009 17.016", "Si 5.780 3.835 17.011", "Si 5.787 -0.009 17.016", "Si 1.942 3.835 17.011", "Si 1.938 1.915 18.378", "Si 5.781 5.759 18.368", "Si 1.940 5.759 18.368", "Si 5.784 1.915 18.378", "Si 3.861 1.907 19.741", "Si 0.011 5.744 19.713", "Si 3.861 5.768 19.732", "Si 0.011 1.923 19.734", "Si 0.011 -0.028 21.049", "Si 3.861 3.842 21.084", "Si 3.861 -0.017 21.112", "Si 0.011 3.844 21.110", "Si 1.902 -0.036 22.438", "Si 5.767 3.848 22.461", "Si 5.820 -0.036 22.438", "Si 1.955 3.848 22.460", "Si 1.879 1.897 23.775", "Si 5.803 5.765 23.839", "Si 1.919 5.765 23.839", "Si 5.843 1.897 23.775", "Si 3.861 1.720 25.003", "Si 0.011 5.767 25.214", "Si 3.861 5.927 25.164", "Si 0.011 1.957 25.209", "Ga 0.011 0.019 26.545", "Ga 3.861 4.306 26.857", "Si 3.861 0.053 26.628", "Si 0.011 3.866 26.561", "P 1.972 0.038 27.946", "P 5.876 3.882 27.984", "P 5.750 0.038 27.946", "P 1.846 3.882 27.984", "Ga 1.933 1.942 29.339", "Ga 5.795 5.828 29.344", "Ga 1.927 5.828 29.344", "Ga 5.788 1.942 29.339", "P 3.861 1.978 30.690", "P 0.011 5.845 30.709", "P 3.861 5.791 30.688", "P 0.011 1.945 30.698", "Ga 0.011 0.047 32.093", "Ga 3.861 3.886 32.075", "Ga 3.861 0.034 32.047", "Ga 0.011 3.890 32.049", "P 1.946 0.039 33.423", "P 5.791 3.886 33.418", "P 5.776 0.039 33.423", "P 1.931 3.886 33.418", "Ga 1.938 1.963 34.787", "Ga 5.784 5.810 34.785", "Ga 1.937 5.810 34.785", "Ga 5.784 1.963 34.787", "P 3.861 1.962 36.147", "P 0.011 5.809 36.142", "P 3.861 5.806 36.145", "P 0.011 1.957 36.143", "Ga 0.011 0.033 37.508", "Ga 3.861 3.884 37.512", "Ga 3.861 0.033 37.507", "Ga 0.011 3.883 37.506", "P 1.936 0.030 38.866", "P 5.787 3.880 38.867", "P 5.786 0.030 38.866", "P 1.935 3.880 38.867", "Ga 1.936 1.954 40.230", "Ga 5.786 5.804 40.231", "Ga 1.936 5.804 40.231", "Ga 5.786 1.954 40.230", "P 3.861 1.950 41.589", "P 0.011 5.801 41.590", "P 3.861 5.802 41.589", "P 0.011 1.952 41.589", "Ga 0.011 0.026 42.951", "Ga 3.861 3.875 42.950", "Ga 3.861 0.026 42.954", "Ga 0.011 3.875 42.954", "P 1.934 0.023 44.312", "P 5.784 3.872 44.311", "P 5.788 0.023 44.312", "P 1.938 3.872 44.311", "Ga 1.936 1.946 45.675", "Ga 5.786 5.796 45.675", "Ga 1.936 5.796 45.675", "Ga 5.786 1.946 45.675", "P 3.861 1.936 47.034", "P 0.011 5.785 47.034", "P 3.861 5.801 47.034", "P 0.011 1.951 47.034", "Ga 0.011 0.018 48.379", "Ga 3.861 3.867 48.379", "Ga 3.861 0.018 48.415", "Ga 0.011 3.867 48.415", "P 1.916 0.015 49.757", "P 5.765 3.864 49.757", "P 5.806 0.015 49.757", "P 1.957 3.864 49.757", "Ga 1.936 1.939 51.120", "Ga 5.786 5.788 51.120", "Ga 1.936 5.788 51.120", "Ga 5.786 1.939 51.120", "P 3.861 1.889 52.483", "P 0.011 5.739 52.483", "P 3.861 5.832 52.483", "P 0.011 1.983 52.483", "Ga 0.011 0.010 53.866", "Ga 3.861 3.860 53.866", "Si 3.861 0.010 53.822", "Si 0.011 3.860 53.822", "H 3.861 3.088 25.669"]}, "run_times": ["r²SCAN relaxation in our DFT code, 36 runs (160 to 161 atoms): 74 to 758 s each on 16 vCPUs (AMD EPYC, Intel Xeon).", "search of the dopant's sites with the learned potential PET-MAD (160 atoms): 279 s on 16 vCPUs (Intel Xeon).", "r²SCAN single point in our DFT code, 21 runs (160 to 161 atoms): 34 to 437 s each on 16 vCPUs (AMD EPYC).", "r²SCAN single point in our DFT code, 2 runs (161 atoms): 403 to 1,569 s each on 60 vCPUs (AMD EPYC, Intel Xeon).", "run in our DFT code that needed a larger machine (160 atoms): 222 s on 16 vCPUs (AMD EPYC).", "HSE06 single point in our DFT code, 5 runs (160 to 161 atoms): 172 to 511 s each on 60 vCPUs (AMD EPYC, Intel Xeon).", "HSE06 single point in our DFT code (160 atoms): 110 s on 16 vCPUs (AMD EPYC).", "HSE06 single point in our DFT code, 4 runs (161 atoms): 164 to 276 s each on 32 vCPUs (AMD EPYC).", "r²SCAN band edges of a bulk crystal in our DFT code, 4 runs (2 atoms): 4 to 9 s each on 16 vCPUs (AMD EPYC).", "HSE06 band edges of a bulk crystal in our DFT code, 2 runs (2 atoms): 6 to 13 s each on 16 vCPUs (AMD EPYC)."]}